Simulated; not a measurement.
{"material": "amorphous SiO₂/largely crystalline HfO₂ with an oxide layer of 75% C and 25% Lu", "family": "dipole layers between amorphous silica and largely crystalline hafnia", "design": {"dopant": "Lu", "codopant": "C", "share": 75}, "added_cations_1e14_per_cm2": {"C": 5.44, "Lu": 1.81}, "method": "Learned potentials made this structure. NEP89 quenched the two films, and PET-MAD relaxed them, and then, with every mass set to 25 u, melted the middle of the stack at 5000 K, held it at 3200 K for 4.5 ps, cooled it to 1400 K in 9 ps and then to 100 K, and relaxed it. r²SCAN at 500 eV (PAW, Γ point, dipole correction) then relaxed it for up to 12 steps, towards 0.12 eV/Å. Atoms tagged 0 stayed where the potentials put them, and those tagged 2 moved as one body. The undoped stacks' and crystalline oxides' values were calculated beforehand in the DFT code, with the same PAW files. A threshold shift is the vacuum step of a blank, which is the same stack with a layer of HfO₂, less this stack's. In trials with C alone, no chain of bonds joined the silica to the hafnia in 12 of 16 cells. The shift of such a cell is that of two separate faces with the oxide between them, and not of a bonded gate stack. About half of the carbon was free CO₂.", "check_against_measurements": "This method missed its check: for six elements, differences between mean shifts were 0.32 V off, where 0.25 was allowed and predicting no change gives 0.44. That supports a large change's direction, and not its size. The other quantities are unchecked. No measured shift was compared for C. No measured shift was compared for Lu.", "limits": "There is no silicon channel, gate metal or fixed charge, and the layer was put at the interface by hand. The potentials have no explicit long-range electrostatics. PET-MAD's energies favour large dipoles more than r²SCAN's do, so it probably exaggerates differences between layers. The slab's free faces can set its gap. The melt's height is fixed by an assumed volume for each oxide, which the added thickness mostly repeats.", "note": "This is one small glass. Its step scatters from glass to glass by 0.6 to 1.2 V, depending on the layer, so only the mean of many is a prediction. A state's shares are as the DFT code divides it among the atoms, and another division would give other shares.", "zero_of_the_shifts": "The blank only adds HfO₂ to HfO₂, which should shift nothing, yet its vacuum step lies 0.26 ± 0.05 V from that of the stack with no layer, for an unknown cause. So the zero of these shifts is unsure by about that much, and those from the blank were mostly more negative than the measured ones.", "threshold_shift_of_all_cells_V": {"mean": -0.466, "standard_error": 0.112, "cells": 119, "mean_from_the_stack_with_no_layer": -0.196}, "r2SCAN": {"vacuum_step_hafnia_less_silica_eV": -0.627, "slab_gap_eV": 4.065, "highest_filled_state_shares": {"O": 0.95, "Si": 0.0, "Hf": 0.05, "C": 0.0, "Lu": 0.0}, "lowest_empty_state_shares": {"O": 0.44, "Si": 0.0, "Hf": 0.55, "C": 0.01, "Lu": 0.0}, "threshold_shift_V": -0.342, "largest_force_left_eV_per_angstrom": 0.288, "dopants": {"C": {"effective_coordination_number": 2.16, "oxygen_bond_angstrom": 1.181, "share_of_its_oxygens_on_Si": 0.0, "share_of_its_oxygens_on_Hf": 0.23}, "Lu": {"effective_coordination_number": 5.27, "oxygen_bond_angstrom": 2.212, "share_of_its_oxygens_on_Si": 0.6, "share_of_its_oxygens_on_Hf": 0.4}}, "Si_O_Si_bridges": 44, "oxygens_on_one_Si": 8, "O_O_bonds": 0}, "structure_from_the_learned_potentials": {"cell_angstrom": [10.5, 10.5, 30.0], "elements": "O O O Si O O Si O O Si Si Si O O Si Si O Si O Si O Si Si Si O O Si O Si O O O Si Si O O Si O O Si O O Si O O O O O O O O O O Si O Si Si O O Si O O O O O O O O Si O O O O Hf Hf O O O O O O O O Hf Hf O O Hf O O O Hf O O O O Hf Hf O O O O Hf O Hf O O O Hf O Hf Hf O O O O O Hf Hf Hf O O O Hf Hf O O Hf O Hf O O O Hf O Hf O O O O Hf O Hf O O O O O C O O O C C Lu O O C O C C O Lu O O O O", "tags": "01101111001111000100001000001101110101111011110100001100111001111000101021211221222121121211111111222211122221221211122112212211122222112112221111111111111111111111111", "positions_angstrom": [[9.99, 1.163, 5.349], [8.211, 9.43, 11.024], [3.281, 9.004, 13.308], [6.334, 0.602, 7.139], [10.107, 8.008, 9.315], [9.456, 6.627, 11.62], [8.437, 2.699, 10.76], [6.861, 6.74, 15.831], [8.33, 4.993, 7.841], [7.31, 4.896, 9.105], [0.421, 1.709, 9.196], [4.505, 8.901, 9.803], [7.324, 8.549, 14.098], [2.015, 1.906, 9.63], [10.016, 8.405, 7.729], [2.273, 7.023, 6.959], [2.165, 5.665, 6.061], [8.136, 5.576, 11.798], [5.89, 4.426, 8.425], [10.462, 2.546, 6.138], [2.137, 4.033, 8.13], [7.879, 7.685, 5.915], [2.878, 6.7, 11.29], [8.198, 4.75, 6.224], [9.816, 9.944, 7.229], [5.176, 10.099, 6.587], [4.969, 8.501, 6.809], [7.59, 0.715, 6.12], [2.826, 1.042, 15.871], [7.326, 5.868, 10.387], [8.616, 7.689, 7.353], [8.463, 3.958, 11.898], [0.061, 6.889, 10.365], [6.618, 7.109, 14.223], [2.608, 6.528, 8.484], [7.74, 3.415, 9.554], [9.007, 10.452, 5.904], [1.413, 7.428, 11.083], [2.855, 5.223, 10.583], [7.169, 10.366, 10.214], [2.167, 0.274, 11.736], [3.49, 7.952, 6.364], [3.479, 7.51, 13.942], [7.342, 6.094, 13.114], [9.958, 2.324, 10.357], [2.526, 0.836, 14.272], [8.546, 9.016, 5.152], [7.529, 1.353, 10.943], [6.987, 0.029, 8.504], [0.841, 7.789, 7.008], [8.214, 6.169, 5.382], [1.482, 3.083, 5.777], [4.051, 7.68, 10.772], [2.133, 10.157, 13.224], [6.249, 7.796, 6.071], [5.566, 3.624, 7.026], [2.005, 5.206, 9.21], [2.078, 10.217, 16.544], [0.579, 0.075, 9.504], [2.477, 4.132, 6.545], [10.492, 2.224, 7.721], [5.05, 7.175, 14.044], [5.646, 9.805, 10.531], [3.221, 9.87, 9.496], [3.004, 6.394, 12.85], [5.664, 2.043, 7.339], [4.088, 3.887, 6.398], [4.992, 8.235, 8.398], [2.096, 0.329, 10.135], [6.736, 4.058, 5.978], [0.43, 5.474, 9.631], [9.41, 3.754, 5.794], [3.529, 0.398, 22.834], [7.852, 0.455, 20.539], [2.117, 5.654, 23.319], [9.853, 9.469, 17.29], [7.628, 9.068, 21.158], [8.738, 2.156, 24.799], [8.74, 9.152, 24.8], [1.367, 4.885, 18.38], [1.002, 0.405, 23.034], [6.253, 3.906, 23.034], [0.68, 9.156, 24.846], [2.84, 4.213, 17.282], [10.034, 0.404, 24.426], [9.113, 0.073, 19.066], [4.73, 2.427, 10.742], [2.118, 9.154, 23.32], [10.245, 3.285, 14.348], [8.739, 5.656, 24.801], [4.527, 8.713, 17.6], [6.42, 4.038, 20.507], [3.625, 3.382, 18.798], [4.185, 5.689, 17.311], [2.122, 5.543, 21.09], [4.399, 0.948, 16.279], [4.41, 7.404, 20.905], [4.222, 0.748, 20.811], [8.781, 7.399, 22.842], [3.488, 9.152, 24.792], [8.782, 0.4, 22.843], [0.679, 2.156, 24.847], [8.127, 8.403, 16.368], [7.588, 2.323, 21.132], [5.408, 10.464, 17.653], [6.254, 0.407, 23.034], [3.528, 3.902, 22.836], [1.0, 3.904, 23.031], [4.781, 7.404, 24.421], [6.6, 4.675, 18.648], [7.369, 9.156, 23.327], [2.116, 2.156, 23.319], [9.942, 7.013, 20.018], [5.927, 2.155, 24.847], [9.557, 7.977, 15.042], [7.493, 5.632, 21.19], [5.015, 2.606, 20.904], [4.781, 0.404, 24.42], [10.034, 3.904, 24.425], [2.658, 9.15, 18.255], [2.747, 7.881, 19.915], [1.003, 7.404, 23.033], [6.254, 7.406, 23.036], [3.248, 3.831, 20.684], [4.781, 3.904, 24.42], [5.928, 5.654, 24.848], [3.568, 0.301, 19.007], [5.952, 6.315, 17.794], [4.796, 5.251, 20.854], [7.368, 2.156, 23.326], [3.486, 2.153, 24.79], [3.488, 5.656, 24.791], [0.681, 5.654, 24.846], [10.033, 7.404, 24.425], [5.921, 7.284, 19.588], [8.024, 7.304, 20.226], [3.53, 7.4, 22.835], [2.526, 2.018, 21.223], [1.379, 7.666, 17.731], [8.778, 3.903, 22.843], [7.368, 5.655, 23.328], [5.928, 9.157, 24.847], [1.213, 6.518, 19.445], [7.919, 7.429, 18.123], [6.17, 0.509, 19.523], [2.972, 3.509, 13.046], [4.687, 9.303, 21.203], [2.28, 2.498, 16.302], [4.993, 2.014, 11.789], [5.258, 1.624, 12.851], [0.262, 2.518, 19.625], [7.36, 2.17, 15.084], [10.111, 9.999, 18.44], [9.926, 2.821, 18.885], [9.107, 8.904, 12.935], [4.17, 4.208, 14.901], [2.598, 7.348, 15.234], [3.579, 3.857, 13.957], [9.062, 3.088, 18.159], [0.356, 4.06, 14.942], [7.952, 1.366, 14.519], [0.956, 4.87, 15.525], [0.949, 8.484, 15.721], [0.674, 9.516, 13.579], [0.737, 10.017, 18.972], [7.048, 9.998, 16.682], [8.584, 0.573, 13.937]]}, "structure_after_r2SCAN": {"cell_angstrom": [10.5, 10.5, 30.0], "elements": "O O O Si O O Si O O Si Si Si O O Si Si O Si O Si O Si Si Si O O Si O Si O O O Si Si O O Si O O Si O O Si O O O O O O O O O O Si O Si Si O O Si O O O O O O O O Si O O O O Hf Hf O O O O O O O O Hf Hf O O Hf O O O Hf O O O O Hf Hf O O O O Hf O Hf O O O Hf O Hf Hf O O O O O Hf Hf Hf O O O Hf Hf O O Hf O Hf O O O Hf O Hf O O O O Hf O Hf O O O O O C O O O C C Lu O O C O C C O Lu O O O O", "tags": "01101111001111000100001000001101110101111011110100001100111001111000101021211221222121121211111111222211122221221211122112212211122222112112221111111111111111111111111", "positions_angstrom": [[9.99, 1.163, 5.349], [8.253, 9.427, 10.925], [3.357, 8.936, 13.305], [6.334, 0.602, 7.139], [10.128, 7.982, 9.304], [9.489, 6.581, 11.578], [8.439, 2.668, 10.74], [7.028, 6.705, 15.705], [8.33, 4.993, 7.841], [7.31, 4.896, 9.105], [0.425, 1.675, 9.18], [4.52, 8.926, 9.783], [7.383, 8.513, 13.921], [2.009, 1.91, 9.61], [10.016, 8.405, 7.729], [2.273, 7.023, 6.959], [2.165, 5.665, 6.061], [8.188, 5.526, 11.771], [5.89, 4.426, 8.425], [10.462, 2.546, 6.138], [2.137, 4.033, 8.13], [7.879, 7.685, 5.915], [2.912, 6.693, 11.257], [8.198, 4.75, 6.224], [9.816, 9.944, 7.229], [5.176, 10.099, 6.587], [4.969, 8.501, 6.809], [7.59, 0.715, 6.12], [2.954, 0.98, 15.691], [7.345, 5.851, 10.388], [8.616, 7.689, 7.353], [8.526, 3.918, 11.87], [0.088, 6.86, 10.345], [6.709, 7.074, 14.128], [2.608, 6.528, 8.484], [7.751, 3.41, 9.543], [9.007, 10.452, 5.904], [1.431, 7.392, 11.076], [2.906, 5.216, 10.546], [7.171, 10.367, 10.2], [2.294, 0.177, 11.623], [3.49, 7.952, 6.364], [3.572, 7.431, 13.911], [7.392, 5.997, 13.079], [9.943, 2.24, 10.338], [2.67, 0.843, 14.084], [8.546, 9.016, 5.152], [7.492, 1.353, 10.94], [6.987, 0.029, 8.504], [0.841, 7.789, 7.008], [8.214, 6.169, 5.382], [1.482, 3.083, 5.777], [4.042, 7.718, 10.746], [2.243, 10.111, 13.128], [6.249, 7.796, 6.071], [5.566, 3.624, 7.026], [2.022, 5.198, 9.203], [2.248, 10.112, 16.305], [0.629, 0.04, 9.436], [2.477, 4.132, 6.545], [10.492, 2.224, 7.721], [5.138, 7.106, 13.993], [5.655, 9.806, 10.537], [3.281, 9.905, 9.359], [3.091, 6.345, 12.794], [5.664, 2.043, 7.339], [4.088, 3.887, 6.398], [4.992, 8.235, 8.398], [2.15, 0.319, 10.043], [6.736, 4.058, 5.978], [0.449, 5.445, 9.619], [9.41, 3.754, 5.794], [3.621, 0.294, 22.562], [8.012, 0.379, 20.287], [2.208, 5.551, 23.046], [10.014, 9.494, 17.055], [7.782, 8.999, 20.898], [8.829, 2.052, 24.526], [8.831, 9.048, 24.527], [1.525, 4.866, 18.014], [1.093, 0.302, 22.761], [6.344, 3.803, 22.762], [0.771, 9.052, 24.573], [3.018, 4.145, 17.0], [10.125, 0.301, 24.154], [9.306, 0.122, 18.822], [4.662, 2.331, 10.457], [2.209, 9.051, 23.047], [10.181, 2.729, 14.514], [8.83, 5.553, 24.529], [4.691, 8.658, 17.354], [6.556, 3.928, 20.281], [3.736, 3.287, 18.526], [4.445, 5.549, 17.068], [2.219, 5.414, 20.818], [4.533, 0.918, 16.067], [4.577, 7.299, 20.673], [4.356, 0.657, 20.565], [8.872, 7.296, 22.569], [3.579, 9.049, 24.52], [8.873, 0.297, 22.57], [0.77, 2.052, 24.574], [8.275, 8.381, 16.25], [7.695, 2.223, 20.883], [5.545, 10.416, 17.432], [6.345, 0.304, 22.761], [3.619, 3.798, 22.563], [1.091, 3.801, 22.758], [4.872, 7.301, 24.148], [6.846, 4.515, 18.418], [7.461, 9.052, 23.054], [2.207, 2.052, 23.046], [10.095, 6.867, 19.826], [6.018, 2.052, 24.575], [9.636, 7.922, 14.857], [7.611, 5.528, 20.954], [5.124, 2.508, 20.642], [4.872, 0.3, 24.147], [10.125, 3.801, 24.152], [2.834, 9.043, 18.028], [2.928, 7.734, 19.644], [1.094, 7.3, 22.76], [6.346, 7.303, 22.763], [3.364, 3.727, 20.417], [4.872, 3.801, 24.147], [6.019, 5.551, 24.575], [3.71, 0.212, 18.758], [6.182, 6.168, 17.608], [4.916, 5.143, 20.573], [7.459, 2.052, 23.053], [3.577, 2.049, 24.517], [3.579, 5.552, 24.518], [0.772, 5.55, 24.573], [10.124, 7.3, 24.152], [6.099, 7.169, 19.372], [8.195, 7.211, 20.055], [3.621, 7.297, 22.562], [2.63, 1.907, 20.94], [1.449, 7.644, 17.553], [8.87, 3.8, 22.57], [7.46, 5.552, 23.055], [6.019, 9.054, 24.574], [1.352, 6.417, 19.191], [8.124, 7.39, 17.963], [6.316, 0.428, 19.29], [2.43, 3.492, 12.843], [4.822, 9.203, 20.944], [2.351, 2.397, 16.155], [4.921, 2.21, 11.582], [5.178, 2.112, 12.714], [0.198, 2.768, 19.451], [7.264, 2.052, 14.846], [10.292, 10.018, 18.208], [10.156, 2.953, 18.439], [9.186, 8.901, 12.835], [3.777, 4.198, 14.598], [2.685, 7.201, 15.187], [3.1, 3.845, 13.71], [9.568, 3.107, 17.449], [0.237, 3.683, 14.858], [7.915, 1.261, 14.33], [0.79, 4.663, 15.166], [1.036, 8.408, 15.555], [0.776, 9.504, 13.476], [0.915, 10.001, 18.743], [7.206, 9.985, 16.481], [8.613, 0.498, 13.778]]}, "run_times": ["melt and quench of 2 cells with the learned potential PET-MAD, 64 runs (167 atoms): 2,391 to 5,762 s each on 4 vCPUs (AMD EPYC, Intel Xeon).", "r²SCAN relaxation, 122 runs (167 atoms): 195 to 1,183 s each on 16 vCPUs (AMD EPYC, Intel Xeon).", "HSE06 single point, 4 runs (167 atoms): 502 to 599 s each on 16 vCPUs (AMD EPYC).", "r²SCAN relaxation (167 atoms): 534 s on 16 vCPUs (AMD EPYC)."]}